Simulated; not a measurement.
{"formula": "C6H3ClN2O4", "space_group": "P2_12_12_1", "property": "orbital make-up of the electronic states", "method": {"name": "r²SCAN+rVV10, with Löwdin's projections of the states", "program": "our DFT code", "known_error": "In our tests on 61 crystals, our DFT code and VASP agreed within 0.05 eV on a centre and 1 point on a share nine times in ten, but another choice of orbitals often changes a share by 10 to 60% of itself, and typically moves a centre by 0.1 eV, or by 0.3 for an early metal's d and 0.7 for a metal's p."}, "notes": ["Our DFT code projects the states on free atoms' orbitals, made orthogonal by Löwdin's method, and our own script averages over energy, so counts and shares are approximate.", "A shell's centre is the mean energy of the middle 80% of its filled states, over all its element's atoms, and its marks are the means around their 10% and 90% points. Its count includes its share of the bonds, so a formally empty shell has one too.", "What a shell has below the lowest energy that is counted, as in the 2s bands of N, O and F, is left out, so its count can be short.", "Energies are from the valence-band top, and states are counted down to −12 eV. A shell may have gaps between its marks, so its centre is a mean and needn't be a level. Weight in a distant band can pull a mark far out, and the centre too.", "The shares of the highest filled and the lowest empty state are means over any states that are degenerate with them. Those within 0.3 eV can differ, since a flatter band nearby can outweigh that state.", "The rest of the states lies in shells that aren't named, such as most elements' outer s, or in no orbital, as between the atoms.", "The remaining notes are on the crystal's structure and ground state.", "In a crystal of molecules, the gap in r²SCAN+rVV10 was typically 35 to 45% narrower than by G₀W₀ in our tests."], "structure": {"cell": {"a": 5.475, "b": 11.609, "c": 11.632}, "sites": [["C", "4a", 0.0799, 0.0818, 0.3864], ["C", "4a", 0.088, 0.36, 0.1632], ["C", "4a", 0.1077, 0.9051, 0.2759], ["C", "4a", 0.1123, 0.5349, 0.0528], ["C", "4a", 0.1893, 0.0155, 0.3012], ["C", "4a", 0.197, 0.4244, 0.0771], ["H", "4a", 0.1411, 0.1687, 0.4039], ["H", "4a", 0.1522, 0.2732, 0.1786], ["H", "4a", 0.1985, 0.8549, 0.2103], ["O", "4a", 0.0211, 0.1989, 0.944], ["O", "4a", 0.0402, 0.3839, 0.477], ["O", "4a", 0.1098, 0.6702, 0.9083], ["O", "4a", 0.108, 0.6072, 0.4052], ["N", "4a", 0.1148, 0.6306, 0.5078], ["N", "4a", 0.2369, 0.6116, 0.972], ["Cl", "4a", 0.069, 0.9272, 0.7261]], "relaxed_in": "r²SCAN+rVV10", "starting_structure": "a measured one from the Crystallography Open Database"}, "values": {"filled_shells": {"C 2p": {"electrons_per_atom": 2.7, "centre_eV": -4.83, "lower_mark_eV": -9.7, "upper_mark_eV": -0.8}, "H 1s": {"electrons_per_atom": 0.7, "centre_eV": -5.59, "lower_mark_eV": -9.7, "upper_mark_eV": -3.6}, "O 2p": {"electrons_per_atom": 4.3, "centre_eV": -3.44, "lower_mark_eV": -8.2, "upper_mark_eV": -1.1}, "N 2p": {"electrons_per_atom": 1.9, "centre_eV": -7.72, "lower_mark_eV": -9.2, "upper_mark_eV": -6.3}, "Cl 3p": {"electrons_per_atom": 5.0, "centre_eV": -2.61, "lower_mark_eV": -6.0, "upper_mark_eV": -0.7}}, "shares_within_0.3_eV_of_the_valence_band_top_percent": {"C 2p": 50, "Cl 3p": 26, "O 2p": 23, "the rest": 1}, "shares_within_0.3_eV_of_the_conduction_band_bottom_percent": {"O 2p": 45, "N 2p": 26, "C 2p": 24, "Cl 3p": 1, "the rest": 3}, "shares_of_the_highest_filled_state_percent": {"C 2p": 47, "Cl 3p": 27, "O 2p": 26, "the rest": 1}, "shares_of_the_lowest_empty_state_percent": {"O 2p": 44, "C 2p": 27, "N 2p": 25, "Cl 3p": 1, "the rest": 3}}, "ground_state": {"method": "r²SCAN+rVV10", "program": "our DFT code", "energy_above_hull_meV_per_atom": 638, "magnetic_order": "none"}, "run_times": {"this_property": ["Our DFT code, r²SCAN+rVV10 single point with density of states (64 atoms, 45 k-points, 250-point k-mesh for the density of states): 2.5 min on 16 vCPUs (AMD EPYC)."]}}